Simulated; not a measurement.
{"formula": "CaAl2Te4", "space_group": "P4/nbm", "property": "point defect", "of": {"defect": "Ca vacancy"}, "method": {"name": "r²SCAN+rVV10 supercell at one k-point, searched from several starting structures in PBEsol, corrected for its size, and set against HSE06's band edges", "program": "VASP 6.6.1, with our DFT code for the band edges and the permittivity, and pydefect 0.10.1 for the correction"}, "notes": ["Charges from +4 to −2 were calculated, in a supercell of 56 atoms whose images lie 13.2 Å apart. There, at one mean-value k-point, away from Γ, VASP relaxed 34 defect structures with PBEsol, and then, with r²SCAN+rVV10, the best at each charge that the defect held. A relaxation stops, often at its first step in the second functional, once it is predicted to gain under 4 meV more in the first or 8 meV in the second, and that gain is counted. One that runs out of steps may have up to 50 meV left. The size correction (after Kumagai and Oba) uses a static permittivity of 12.2 to 12.9 by axis.", "The remaining notes are on the crystal's structure and ground state.", "The gap in r²SCAN+rVV10 is typically 20 to 30% too narrow, by our tests.", "With spin–orbit coupling a gap in r²SCAN+rVV10 is usually too narrow, so it needn't be nearer the real one than the gap without."], "caution": "Some of these results are doubtful; see the notes after them.", "structure": {"origin_choice": 2, "cell": {"a": 8.08, "c": 6.703}, "sites": [["Ca", "2a", 0.25, 0.25, 0], ["Al", "2c", 0.75, 0.25, 0], ["Al", "2d", 0.75, 0.25, 0.5], ["Te", "8m", 0.0725, 0.9275, 0.2474]], "relaxed_in": "r²SCAN+rVV10", "starting_structure": "a calculated one, made by putting other elements into a structure from the Materials Project or the Crystallography Open Database and relaxing it with the learned potential PET-OMat"}, "values": {"host_band_gap_eV": 1.98, "stable_charges": [1, 0, -2], "transition_levels": [{"charges": "+1/0", "above_valence_band_eV": 0.09, "below_conduction_band_eV": 1.88}, {"charges": "0/-2", "above_valence_band_eV": 0.4, "below_conduction_band_eV": 1.58}], "formation_energy_with_fermi_level_at_valence_band_top_eV": {"+2": 1.72, "+1": 1.71, "0": 1.8, "-1": 2.35, "-2": 2.6}, "formation_energy_with_fermi_level_in_mid_gap_eV": 0.63, "growth_for_these_energies": {"favours_the_defect": "most", "chemical_potentials_from_elements_at_0_K_eV": {"Ca": -3.83}, "in_equilibrium_with": ["the phases into which the crystal would decompose, in its place", "solid Al₂Te₃ from the Materials Project", "solid CaTe from the Materials Project", "solid Al₂Te₅ from the Materials Project"]}, "opposite_growth": {"chemical_potentials_from_elements_at_0_K_eV": {"Ca": -3.11}, "in_equilibrium_with": ["the phases into which the crystal would decompose, in its place", "solid Al₂Te₃ from the Materials Project", "solid CaTe from the Materials Project", "solid Al₇Te₁₀ from the Materials Project"], "adds_to_formation_energy_eV": 0.71}, "unpaired_electrons": {"+1": 1, "0": 0, "-2": 0}, "capture_of_a_carrier": {"charge_before": 0, "captures": "electron", "zero_phonon_line_eV": 1.43, "relaxation_energy_eV": 0.94, "mean_phonon_energy_meV": 17, "huang_rhys_factor": null, "classical_barrier_to_nonradiative_capture_eV": 0.06, "emission_peak_if_radiative_eV": null, "emission_width_at_300_K_eV": null}}, "ground_state": {"method": "r²SCAN+rVV10", "program": "our DFT code", "energy_above_hull_meV_per_atom": 7, "magnetic_order": "none"}, "notes_on_the_results": {"notes": ["Aligned by the mean electrostatic potential, HSE06's valence-band top lies 0.25 eV below r²SCAN+rVV10's, and its conduction-band bottom 0.05 eV above r²SCAN+rVV10's, whose gap is 1.69 eV with the supercell's settings. These values leave out spin–orbit coupling, which narrows the ground state's gap by 0.12 eV. Unless it is said below, a deep level stays put while those edges move, so its depth changes by that edge's shift.", "The level (0/−2) takes more than one electron at once (negative U), and there the charge −1 lies 0.14 eV higher.", "At a charge of −2, its 8 nearest Te (at first 3.41 Å away) move about 0.05 Å outwards, and its 4 nearest Al (at first 4.04 Å away) move about 0.1 Å inwards. At a charge of 0, one Te atom nearby moves 1.5 Å, and then has 2 Al at 2.73 to 2.77 Å and 1 Te at 2.91 Å. At a charge of +1, with one unpaired electron and 63% of the atoms' spin on two Te, one Te atom nearby moves 1.4 Å, and then has 2 Al at 2.74 Å and 1 Te at 2.90 Å.", "At a charge of +2 it or the atoms near it can rearrange, but the best such structure that was found misses being stable by 0.01 eV where it comes nearest: one Te atom nearby moves 1.4 Å, and then has 2 Al at 2.73 Å and 1 Te at 2.93 Å, while one other Te atom moves 1.4 Å, and 4 atoms have between them formed 2 Te–Te bonds of 2.92 Å.", "These energies put the crystal 7 meV per atom above its competing phases of other formulas, which is within the functional's error, so it is taken as level with them, which narrows the chemical potentials' range or fixes them.", "At a charge of 0 the defect can capture an electron from the conduction-band bottom, which frees 1.43 eV. The atoms then move, by 19.7 amu^½ Å in mass-weighted distance, and give 0.94 eV to phonons, so the emission peaks at 0.49 eV. Of that relaxation, 0.04 eV is the correction for the cell's size, mostly for the ions' polarisation beyond it. The motion and its forces are only those within the cell. By the forces that set off that motion, the phonons' mean energy is 17 meV, and so the Huang–Rhys factor is 55. That makes the band 0.30 eV wide at half its height in the cold, and 0.53 eV at 300 K. The two states' parabolas cross 0.06 eV up, which is the classical barrier to capture without light. Any error in HSE06's gap passes into these energies. This capture is at the level (0/−1), 0.54 eV above the valence-band top and 1.43 eV below the conduction-band bottom. That isn't among the levels above, since the state at a charge of −1 misses being stable by 0.14 eV where it comes nearest. In that state, with one unpaired electron and 51% of the atoms' spin on eight Te, its 8 nearest Te (at first 3.41 Å away) move by under 0.05 Å on average, and its 4 nearest Al (at first 4.04 Å away) move about 0.05 Å inwards. Stiff modes rule the phonons' mean energy, and far softer ones the atoms' motion, so that Huang–Rhys factor can't be trusted. By these energies so much of what the capture frees goes to phonons that it would hardly give light, so its peak and width are only for information. In our tests in GaN, this method's emission peaks were 0.15 to 0.9 eV too low.", "At a charge of +4 and +2 at least one starting structure didn't settle, or rearranged the whole cell, and is left out. At a charge of 0 or above, the vacancy's holes can bond the anions around it in many ways. So further starting structures brought those anions together, or moved one towards the empty site. The most promising new structures, if any, were also relaxed in r²SCAN+rVV10, and count where it finds them clearly lower. A still lower one isn't ruled out.", "With the Fermi level at the valence-band top, the formation energy is 2.93 eV at a charge of +4 and 2.99 eV at +3. By these runs those charges are never stable, and in a larger cell the defect may not keep them.", "With the Fermi level less than 0.68 eV below the conduction-band bottom its energy is below zero, so it would form until it had pushed the Fermi level back.", "The level (+1/0) lies inside r²SCAN's own valence band, and would leave the gap if it moved with that edge to HSE06's. The level (+1/0) lies so near the valence-band top that the charge +1 may not be stable. Only the nearest neighbours are listed, so longer bonds may be left out."], "on_the_method": {"known_error": "This sort of defect wasn't checked systematically, but donors' levels deeper than 0.1 eV were 0.4 eV from measured ones on average, and anion vacancies' 0.6 eV; formation energies were 0.5 eV off for Schottky and Frenkel pairs, nearly all in halides, and a like calculation of neutral oxygen vacancies was 0.8 eV off."}}, "run_times": {"this_property": ["Our DFT code, r²SCAN single point, 2 runs (14 atoms): 10 s (24 k-points) and 15 s (96 k-points) on 4 vCPUs (AMD EPYC).", "Our DFT code, r²SCAN single point with band energies (14 atoms, 24 k-points, bands at 53 k-points): 12 s on 16 vCPUs (AMD EPYC).", "Our DFT code, r²SCAN single point with band energies (14 atoms, 24 k-points, bands at 28 k-points): 20 s on 4 vCPUs (AMD EPYC).", "Our DFT code, HSE06 single point with band energies (14 atoms, 36 k-points, bands at 1 k-point): 53 s on 16 vCPUs (AMD EPYC).", "Our DFT code, r²SCAN single point with band energies (14 atoms, 54 k-points, bands at 4 k-points): 14 s on 4 vCPUs (Intel Xeon).", "Our DFT code, r²SCAN DFPT Γ-point phonons, permittivity and Born charges with their ground state (14 atoms, 36 k-points, further k-points of its own for the field's response): 1.8 min on 16 vCPUs (Intel Xeon).", "pydefect, finite-size charge corrections, 44 runs: 1 to 4 s each on 4 vCPUs, summing to 1.7 min.", "Its runs, timed or not, include those on the perfect crystal, and any on an element, but not those behind its hull of competing phases."]}}